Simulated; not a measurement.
{"formula": "Sr2Bi2Ti2OF2", "space_group": "I4/mmm", "property": "magnetic ground state among collinear orders", "method": {"name": "r²SCAN", "program": "dft", "known_error": "On oxides and halides that come out as metals without a U in our tests, it told rightly whether a magnet has a net moment or is an antiferromagnet in 25 of 44, and gave moments to 32 of 38 that have no magnetic order."}, "notes": ["The moments are spins alone, and a site's is that within a sphere whose radius is about 0.4 of its atom's shortest bond.", "The values with spin–orbit coupling rest on a further run, with no atom moved and the spins started along c. All the others leave it out.", "Without a U, r²SCAN can turn an insulating oxide or halide with moments into a metal.", "r²SCAN can give a metal moments that are too large, or that the real one lacks, and can choose the wrong order."], "caution": "Some of these results are doubtful; see the notes after them.", "values": {"magnetic_order": "antiferromagnetic", "kind_of_order_is_decided_in_this_method": true, "net_moment_μB_per_formula_unit": 0.0, "site_moments_μB": {"Ti": [0.56, -0.56, 0.43, -0.43]}, "with_spin_orbit": {"sizes_of_spin_moments_μB": {"Ti": {"from": 0.46, "to": 0.58}}}, "without_it_on_the_same_k_points": {"sizes_of_spin_moments_μB": {"Ti": {"from": 0.42, "to": 0.57}}}, "list_of_orders": [{"order": "spins opposed in half of the Ti–Ti pairs at 2.93 Å, none of the other Ti–Ti pairs at 4.14 Å, all of the bridged Ti–Ti pairs at 4.14 Å and half of the Ti–Ti pairs at 10.70 Å", "energy_meV_per_magnetic_atom": -24}, {"order": "the ground state's order (spins opposed in half of the Ti–Ti pairs at 2.93 Å, half of the other Ti–Ti pairs at 4.14 Å, half of the bridged Ti–Ti pairs at 4.14 Å and half of the Ti–Ti pairs at 10.70 Å)", "energy_meV_per_magnetic_atom": -23}, {"order": "spins opposed in half of the Ti–Ti pairs at 2.93 Å, all of the other Ti–Ti pairs at 4.14 Å, none of the bridged Ti–Ti pairs at 4.14 Å and half of the Ti–Ti pairs at 10.70 Å", "energy_meV_per_magnetic_atom": -12.6}, {"order": "parallel spins", "energy_meV_per_magnetic_atom": 0}]}, "structure": {"cell": {"a": 4.135, "c": 21.482}, "sites": [["Sr", "4e", 0, 0, 0.1856], ["Bi", "4e", 0, 0, 0.4022], ["Ti", "4c", 0, 0.5, 0], ["O", "2a", 0, 0, 0], ["F", "4d", 0, 0.5, 0.25]], "relaxed_in": "r²SCAN", "starting_structure": "a calculated one from the Materials Project"}, "ground_state": {"method": "r²SCAN", "program": "dft", "energy_above_hull_meV_per_atom": 0}, "notes_on_the_results": {"notes": ["By their coarse meshes of k-points, the list's energies can be several meV off.", "Spins are opposed in half of the Ti–Ti pairs at 2.92 Å and in half at 4.14 Å. The spins form (101) layers 2.0 Å apart, two up and two down. The pairs that O bridges at over 140° are Ti–O–Ti at 4.14 Å (180°), half opposed.", "This is the lowest state found from ten collinear starts. The list's distances and energies, per Ti, are from rougher runs with fewer k-points, on the structure relaxed from parallel spins. With the two compared states relaxed and with the full k-points, this state lies 34 meV per Ti below parallel spins. The order that is lowest in the list ends 3.7 meV per Ti above this one. The list leaves out further states, from +0.4 up.", "In its magnetic order, a distortion strains the crystal by up to 0.8% and shifts atoms by up to 0.06 Å, which is averaged out in the structure that is given. Before that averaging, half of Ti has 2 O at 2.04 and 2.06 Å and half has 2 O at 2.08 Å.", "Spin–orbit coupling takes the ground state's density of states at the Fermi level from 0.06 to 0.00 per eV per atom."]}}